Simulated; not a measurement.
{"material": "amorphous Ge₁₅S₈₅", "nominal_atomic_percent": {"Ge": 15.0, "S": 85.0}, "how_its_cells_were_made": "A learned potential (a NEP) cooled 6 melts of about 100 atoms (starting temperature 1200 K) at 0.7 K/ps, under 0.3 GPa, and another, PET-MAD, annealed them. VASP, in r²SCAN+rVV10 without spin, then relaxed each glass's atoms and volume at 0 K. The melts were cooled under a load, which was chosen to bring six trial glasses near their measured densities. So fast a quench leaves more disorder than a real glass has, and the composition may really crystallise or unmix.", "cell": "Number 3 of 6. One cell's values scatter about the glass's.", "atoms_in_the_cell": {"Ge": 15, "S": 85}, "structure": {"method": "A learned potential's quench, last relaxed in r²SCAN+rVV10 by our DFT code.", "cubic_cell_side_angstrom": 13.984, "positions_angstrom": {"Ge": [[1.27, 1.29, 10.06], [4.85, 7.76, 0.71], [4.48, 5.06, 12.52], [13.87, 1.8, 12.98], [8.41, 3.29, 5.98], [5.74, 4.65, 1.73], [12.49, 6.31, 5.85], [0.78, 11.89, 10.11], [1.54, 7.51, 5.28], [7.62, 2.12, 2.83], [2.82, 1.68, 6.84], [0.49, 10.91, 4.37], [2.39, 7.76, 12.27], [11.6, 10.41, 9.85], [13.61, 9.83, 12.59]], "S": [[6.75, 4.96, 8.0], [11.18, 13.79, 5.56], [9.72, 8.85, 1.36], [9.8, 3.22, 7.75], [4.45, 12.62, 1.45], [3.98, 0.59, 5.24], [7.14, 0.53, 9.29], [12.34, 10.65, 5.08], [0.46, 12.04, 2.4], [13.21, 5.71, 3.81], [7.9, 12.23, 5.92], [5.1, 3.74, 10.85], [3.18, 1.01, 8.95], [7.85, 2.01, 10.57], [0.95, 11.58, 12.32], [10.3, 12.12, 9.15], [0.1, 3.28, 0.69], [12.25, 0.62, 4.04], [13.5, 5.06, 13.82], [2.65, 7.95, 0.51], [8.15, 2.7, 0.74], [7.82, 4.73, 0.89], [11.48, 5.25, 0.17], [1.67, 11.88, 6.05], [3.11, 9.66, 9.47], [10.18, 6.48, 3.62], [4.18, 3.84, 0.37], [6.0, 9.7, 0.8], [9.24, 12.49, 10.88], [9.16, 10.57, 2.34], [6.04, 12.04, 6.68], [5.72, 3.16, 3.38], [4.75, 11.16, 0.03], [1.87, 1.11, 12.21], [3.93, 9.08, 11.27], [11.43, 7.09, 10.14], [8.64, 10.31, 5.6], [11.16, 7.89, 2.45], [2.32, 4.74, 7.7], [7.36, 13.89, 2.58], [12.72, 2.65, 11.23], [0.7, 1.71, 6.1], [5.89, 0.05, 1.07], [12.72, 13.98, 13.62], [7.16, 1.43, 6.12], [12.7, 4.76, 7.45], [7.18, 5.17, 5.99], [4.87, 11.21, 5.07], [2.93, 11.71, 9.44], [1.41, 9.01, 3.63], [11.5, 10.29, 12.06], [6.48, 10.79, 9.98], [10.36, 5.06, 12.4], [11.18, 0.83, 0.82], [10.04, 6.94, 11.77], [9.4, 2.79, 4.04], [10.41, 7.1, 5.58], [11.08, 13.7, 2.47], [0.29, 7.94, 11.62], [7.94, 6.24, 9.11], [5.82, 6.81, 12.92], [3.6, 7.32, 6.19], [12.31, 12.25, 6.38], [3.73, 3.69, 6.54], [8.06, 10.87, 11.31], [6.3, 2.33, 11.84], [2.56, 5.64, 11.6], [6.08, 1.55, 7.86], [1.23, 5.52, 4.3], [13.65, 10.32, 9.01], [6.88, 9.36, 8.59], [11.66, 3.11, 6.86], [3.26, 6.49, 8.06], [13.92, 7.78, 6.79], [3.28, 10.57, 6.11], [12.85, 11.02, 1.6], [13.74, 13.76, 9.47], [5.32, 6.66, 2.59], [2.48, 0.48, 3.79], [1.39, 2.15, 4.19], [10.6, 8.54, 8.99], [6.64, 7.62, 9.79], [0.25, 3.27, 9.98], [7.81, 9.92, 3.77], [13.55, 9.28, 0.75]]}}, "density": {"method": "The volume that VASP's r²SCAN+rVV10 gave after the learned potential's quench.", "known_error": "It was about 4% under the measured density in 32 chalcogenide glasses and films.", "g_per_cm3": 2.32}, "thermal_conductivity": {"method": "Calculated by the harmonic theory of Allen and Feldman, in r²SCAN+rVV10 without spin, by our plane-wave PAW DFT code. That relaxed the cell's atoms again at its volume, to 0.003 eV/Å, and found its force constants by perturbation theory, at 300 eV and Γ. They were interpolated to 4×4×4 wavevectors, with the long-ranged forces of the Born charges. A mode's diffusivity sums its couplings to the others by the heat flux, and we gave that sum's delta function a Gaussian's standard deviation of 0.64 meV, which is four spacings of the lower half of the modes. The modes have Bose–Einstein statistics, and the structure is frozen at every temperature. Anharmonicity, the long free paths of sound waves, any electrons' heat and a film's interfaces are left out.", "known_error": "It usually reads low, and it failed its check on changes. For about 35 chalcogenide glasses and films at room temperature, it gave a median of about 0.75 of the measured value, and 0.6 to 1.15 for eight in ten. Most bulk selenides read about 0.7, as did Ge₂Sb₂Te₅, the best-measured film, while one laboratory's films and two Te-rich glasses mostly read high. It followed the changes among bulk Ge–Ga–Se glasses, but among like tellurides it did worse than assuming none. Other temperatures are unchecked, and many such glasses soften or crystallise below 600 K.", "at_300_k_w_per_m_k": 0.172, "along_x_y_and_z_at_300_k_w_per_m_k": [0.15, 0.215, 0.151], "by_temperature_w_per_m_k": {"100 K": 0.146, "150 K": 0.159, "200 K": 0.166, "250 K": 0.17, "300 K": 0.172, "400 K": 0.175, "500 K": 0.176, "600 K": 0.177}}, "dielectric_response": {"method": "Perturbation theory in r²SCAN+rVV10 by our DFT code, on one shifted k-point, with the ions' part from the harmonic modes at Γ. One soft mode can dominate that part in a cell.", "known_error": "These weren't checked against measurements, and defect levels in a quenched cell's gap can inflate them. In 99 chalcogenide cells the electronic constant was a median 6% above that of a method in VASP, and the static one 9%.", "electronic_dielectric_constant": 4.53, "static_dielectric_constant": 5.38, "mean_born_charges_e": {"Ge": 2.47, "S": -0.44}}, "run_times": ["r²SCAN+rVV10 relaxation, perturbation theory with a field and Allen–Feldman sums in our DFT code (100 atoms): 565 s on 16 vCPUs (AMD EPYC)."]}